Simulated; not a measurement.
{"formula": "LuTiO3I", "space_group": "C2/m", "property": "band gap", "method": {"name": "HSE06, without phonons or spin–orbit coupling, but for the values that name the coupling", "program": "dft", "known_error": "In our tests on 25 oxides of early transition metals to which it gave 2 to 4 eV, HSE06 missed the measured gap, mostly an edge of absorption, by 0.4 eV on average, and was usually too wide."}, "notes": ["HSE06's band edges were sought on its k-mesh, at points where the ground state's bands lie at or near their edges, and where its own levels pointed to a narrower gap. So a place that symmetry doesn't fix is usually taken from those bands, and is only rough.", "The change that spin–orbit coupling makes to the gap is from HSE06 made self-consistent with it.", "Coordinates of k are in the reciprocal axes of the conventional cell."], "values": {"band_gap_eV": 2.83, "gap_type": "indirect", "valence_top_at": "Γ", "conduction_bottom_at": "zone-boundary point k = (1, 0, 0)", "least_direct_gap_eV": 2.91, "least_direct_gap_at": "near k = (0.5, 0, −0.22)", "band_gap_with_spin_orbit_eV": 2.69, "least_direct_gap_with_spin_orbit_eV": 2.79}, "structure": {"cell": {"a": 9.49, "b": 3.897, "c": 12.275, "beta": 103}, "sites": [["Lu", "4i", 0.2585, 0, 0.2298], ["Ti", "4i", 0.1255, 0, 0.9445], ["O", "4i", 0.0717, 0, 0.0989], ["O", "4i", 0.1732, 0, 0.8066], ["O", "4i", 0.3303, 0, 0.0517], ["I", "4i", 0.3989, 0, 0.6344]], "relaxed_in": "r²SCAN+rVV10", "starting_structure": "a calculated one, made by putting other elements into a structure from the Materials Project or the Crystallography Open Database and relaxing it with the learned potential PET-OMat"}, "ground_state": {"method": "r²SCAN+rVV10", "program": "dft", "energy_above_hull_meV_per_atom": 19, "band_gap_eV": 1.96, "band_gap_with_spin_orbit_eV": 1.83, "magnetic_order": "none"}, "run_times": {"this_property": ["HSE06 single point with band energies, 2 runs (12 atoms): 13 s (25 k-points, bands at 2 k-points) and 52 s (54 k-points, bands at 3 k-points) on 16 vCPUs (Intel Xeon).", "HSE06+SOC single point with band energies (12 atoms, 25 k-points, bands at 2 k-points): 1.9 min on 16 vCPUs (Intel Xeon).", "Together these used 47 vCPU-minutes."]}}